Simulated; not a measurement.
{"formula": "CrP3O9", "space_group": "P-6c2", "property": "orbital make-up of the electronic states", "method": {"name": "r²SCAN+U (U = 1 eV on Cr), with Löwdin's projections of the states", "program": "our DFT code", "known_error": "In our tests on eleven compounds of Cr to Ni, VASP's U, which acts on other orbitals than our DFT code's, gave the d states 1 to 9 points more of the valence edge, in one made the lowest empty state another band's, and moved the d states' centre up by up to 0.4 eV and the anion's p down by up to 0.6 in the five where those were compared, while another choice of orbitals often changes a share by 10 to 60% of itself."}, "notes": ["Our DFT code projects the states on free atoms' orbitals, made orthogonal by Löwdin's method, and our own script averages over energy, so counts and shares are approximate.", "A shell's centre is the mean energy of the middle 80% of its filled states, over all its element's atoms, and its marks are the means around their 10% and 90% points. Its count includes its share of the bonds, so a formally empty shell has one too.", "Energies are from the valence-band top, and states are counted down to −12 eV. A shell may have gaps between its marks, so its centre is a mean and needn't be a level. Weight in a distant band can pull a mark far out, and the centre too.", "The U lowers the filled states of the shell that it acts on and raises the empty ones, so these figures depend on its size.", "The shares of the highest filled and the lowest empty state are means over any states that are degenerate with them. Those within 0.3 eV can differ, since a flatter band nearby can outweigh that state.", "The rest of the states lies in shells that aren't named, such as most elements' outer s, or in no orbital, as between the atoms. Most metals' empty p shells aren't projected on, so their neighbours' counts and shares take in part of that weight.", "The remaining notes are on the crystal's structure and ground state.", "In our tests on oxides, the gap in r²SCAN with a U missed measured ones by 0.5 eV on average, and was about as often too wide as too narrow.", "r²SCAN+U can choose the wrong magnetic order, or give one to a crystal that really has none."], "caution": "Some of these results are doubtful; see the notes after them.", "values": {"filled_shells": {"Cr 3d": {"electrons_per_atom": 4.0, "centre_eV": -2.01, "lower_mark_eV": -5.8, "upper_mark_eV": 0.0}, "P 3p": {"electrons_per_atom": 1.1, "centre_eV": -6.55, "lower_mark_eV": -10.9, "upper_mark_eV": -2.5}, "O 2p": {"electrons_per_atom": 5.0, "centre_eV": -3.74, "lower_mark_eV": -8.1, "upper_mark_eV": -1.1}}, "shares_within_0.3_eV_of_the_valence_band_top_percent": {"Cr 3d": 56, "O 2p": 39, "P 3p": 2, "the rest": 3}, "shares_within_0.3_eV_of_the_conduction_band_bottom_percent": {"Cr 3d": 69, "O 2p": 13, "P 3p": 3, "the rest": 15}, "shares_of_the_highest_filled_state_percent": {"Cr 3d": 51, "O 2p": 44, "P 3p": 1, "the rest": 3}, "shares_of_the_lowest_empty_state_percent": {"Cr 3d": 69, "O 2p": 12, "P 3p": 2, "the rest": 17}}, "structure": {"cell": {"a": 6.527, "c": 9.551}, "sites": [["Cr", "2a", 0, 0, 0], ["P", "6k", 0.1097, 0.3793, 0.25], ["O", "6k", 0.0902, 0.6118, 0.25], ["O", "12l", 0.0046, 0.2512, 0.1168]], "relaxed_in": "r²SCAN+U (U = 1 eV on Cr)", "starting_structure": "a calculated one from the Materials Project"}, "ground_state": {"method": "r²SCAN+U", "program": "our DFT code", "energy_above_hull_meV_per_atom": 19, "magnetic_order": "antiferromagnetic"}, "notes_on_the_results": {"notes": ["What a shell has below the lowest energy that is counted, as in the 2s bands of N, O and F, is left out, so its count can be short. That limit may run through a band here, so the marks and centres of P 3p may depend on it.", "The remaining notes are on the crystal's structure and ground state.", "The crystal lies 19 meV per atom above another structure of this formula, a measured one (COD 2106239) in space group P2_1/c."]}, "run_times": {"this_property": ["Our DFT code, r²SCAN+U single point with density of states (52 atoms, 36 k-points, 270-point k-mesh for the density of states, spin-polarised): 4.1 min on 16 vCPUs (AMD EPYC)."]}}